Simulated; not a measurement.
{"material": "amorphous SiO₂/largely crystalline HfO₂ with an oxide layer of 50% Nb and 50% Tm, at 10.9×10¹⁴ cations/cm²", "family": "thinner and thicker dipole layers between amorphous silica and largely crystalline hafnia", "design": {"dopant": "Nb", "codopant": "Tm", "share": 50, "cations": 12}, "added_cations_1e14_per_cm2": {"Nb": 5.44, "Tm": 5.44}, "method": "Learned potentials made this structure. NEP89 quenched the two films, and PET-MAD relaxed them, and then, with every mass set to 25 u, melted the middle of the stack at 5000 K, held it at 3200 K for 4.5 ps, cooled it to 1400 K in 9 ps and then to 100 K, and relaxed it. r²SCAN in our DFT code at 500 eV (PAW, Γ point, dipole correction) then relaxed it for up to 12 steps, towards 0.12 eV/Å. Atoms tagged 0 stayed where the potentials put them, and those tagged 2 moved as one body. The undoped stacks' and crystalline oxides' values were calculated beforehand in our DFT code, with the same PAW files. A threshold shift is the vacuum step of a blank, which is the same stack with a layer of HfO₂, less this stack's. The learned potential is poor for open 4f shells, so it melted Lu in place of Tm, and only the DFT relaxation tells the two apart. There Tm is trivalent, with its 4f electrons held in the core, so their levels are left out of the gap. The blank's layer has as many cations as this one. What HSE06 adds to the blank is taken from a blank with eight. No cell was tested for whether bonds still join the silica to the hafnia.", "check_against_measurements": "At this dose the method failed its check. With La, Al and Y, mean shifts from the blank were 0.37 V off, where predicting no shift gives 0.29, though the three came out in the measured order. From the stack with no layer, which wasn't the check's zero, they were 0.20 V off. The measured values were interpolated or scaled from other doses, and the other elements and quantities are unchecked at this one. No measured shift was compared for Nb. No measured shift was compared for Tm.", "limits": "There is no silicon channel, gate metal or fixed charge, and the layer was put at the interface by hand. The potentials have no explicit long-range electrostatics. PET-MAD's energies favour large dipoles more than r²SCAN's do, so it probably exaggerates differences between layers. The slab's free faces can set its gap. The melt's height is fixed by an assumed volume for each oxide, which the added thickness mostly repeats.", "note": "This is one small glass. Its step scatters from glass to glass by 0.6 to 1.2 V, depending on the layer, so only the mean of many is a prediction. A state's shares are as our DFT code divides it among the atoms, and another division would give other shares.", "caution": "Some of these results are doubtful; see the notes after them.", "zero_of_the_shifts": "The blank only adds HfO₂ to HfO₂, which should shift nothing, yet its vacuum step lies 0.41 ± 0.05 V from that of the stack with no layer, for an unknown cause. So the zero of these shifts is unsure by about that much, and those from the blank were mostly more negative than the measured ones. This layer's mean shift is negative from the blank and positive from the stack with no layer, so the calculation doesn't show which way it moves a threshold.", "threshold_shift_of_all_cells_V": {"mean": -0.107, "standard_error": 0.078, "cells": 128, "mean_from_the_stack_with_no_layer": 0.303}, "r2SCAN": {"vacuum_step_hafnia_less_silica_eV": -0.142, "slab_gap_eV": 2.556, "highest_filled_state_shares": {"Si": 0.0, "O": 0.96, "Hf": 0.04, "Tm": 0.0, "Nb": 0.0}, "lowest_empty_state_shares": {"Si": 0.03, "O": 0.33, "Hf": 0.0, "Tm": 0.0, "Nb": 0.64}, "threshold_shift_V": -1.711, "largest_force_left_eV_per_angstrom": 0.087, "dopants": {"Nb": {"effective_coordination_number": 4.84, "oxygen_bond_angstrom": 1.937, "share_of_its_oxygens_on_Si": 0.23, "share_of_its_oxygens_on_Hf": 0.53}, "Tm": {"effective_coordination_number": 5.64, "oxygen_bond_angstrom": 2.235, "share_of_its_oxygens_on_Si": 0.34, "share_of_its_oxygens_on_Hf": 0.41}}, "Si_O_Si_bridges": 43, "oxygens_on_one_Si": 11, "O_O_bonds": 0}, "structure_from_the_learned_potentials": {"cell_angstrom": [10.5, 10.5, 31.0], "elements": "Si O O O O O O Si O Si O O Si O Si Si O O O O O O O Si O Si Si Si O Si O O Si O Si O O O Si Si O O O O O O Si Si O O O O O O Si Si O O O O O Si Si O O O O Si O Si O Si Hf O O Hf O O Hf Hf Hf O O Hf O O Hf O O O O O O Hf Hf O O Hf O O O O O O O O Hf O O Hf O O Hf Hf O O Hf O O O O O O Hf O Hf O O O Hf O O O Hf Hf Hf Hf O O O O O Hf Hf Tm O O O O O Nb O Nb O O Tm Nb Tm O Nb Nb O O Nb O O O Tm O O O O O O Tm O O O O Tm", "tags": "111010101010111010011001010101100011111010010110000111001101001101000001211112221112221121212212111211121112221221221211222121111212212121212222111111111111111111111111111111111111", "positions_angstrom": [[8.017, 2.81, 11.49], [2.714, 6.763, 11.318], [4.499, 2.236, 20.045], [4.388, 4.452, 6.186], [9.614, 7.146, 11.909], [7.135, 4.186, 6.119], [2.497, 0.062, 11.872], [8.097, 5.47, 6.495], [7.512, 1.266, 11.906], [2.338, 1.19, 5.931], [6.366, 1.15, 9.883], [5.652, 2.505, 7.564], [5.357, 8.125, 9.737], [7.714, 6.178, 10.278], [10.427, 7.499, 13.275], [0.326, 8.301, 8.556], [6.348, 9.889, 12.891], [5.387, 7.601, 8.164], [7.51, 8.94, 7.097], [4.327, 7.942, 12.716], [5.24, 6.737, 10.61], [2.685, 3.723, 7.899], [7.8, 0.941, 7.688], [0.235, 3.829, 10.634], [9.202, 10.196, 5.542], [6.32, 0.175, 11.257], [0.176, 9.542, 5.873], [3.807, 3.723, 13.283], [9.549, 5.746, 5.794], [3.43, 1.352, 11.346], [7.652, 3.477, 12.937], [5.148, 8.707, 5.902], [6.307, 1.23, 8.335], [0.181, 9.492, 7.488], [1.061, 4.56, 13.481], [1.124, 4.308, 11.897], [9.526, 7.892, 9.446], [10.138, 5.256, 10.112], [7.368, 4.95, 9.253], [5.132, 10.328, 6.158], [7.253, 3.699, 18.185], [1.743, 5.409, 5.958], [5.978, 4.854, 8.4], [4.491, 5.069, 12.557], [0.517, 6.892, 7.765], [3.243, 1.646, 9.751], [4.246, 6.499, 11.86], [0.481, 6.482, 6.191], [0.49, 7.967, 5.406], [2.345, 2.781, 5.473], [3.814, 0.568, 5.613], [3.918, 8.874, 10.061], [1.34, 8.776, 9.718], [9.604, 2.83, 11.233], [2.765, 4.144, 6.328], [6.256, 7.944, 6.833], [7.422, 3.601, 10.181], [3.164, 2.719, 12.149], [8.501, 5.274, 8.07], [4.902, 0.886, 11.758], [6.557, 0.323, 5.496], [7.849, 10.387, 6.426], [5.242, 8.967, 13.684], [6.388, 9.201, 10.409], [1.267, 0.123, 5.301], [1.007, 2.916, 9.544], [5.297, 0.058, 7.784], [2.272, 2.344, 8.644], [1.971, 1.234, 7.514], [5.749, 4.013, 7.01], [7.004, 6.656, 6.215], [9.275, 6.62, 10.424], [9.97, 2.243, 25.264], [1.853, 3.992, 22.044], [4.097, 3.822, 17.976], [0.359, 5.856, 21.513], [1.922, 2.199, 20.073], [3.572, 3.992, 25.69], [2.13, 7.49, 24.169], [4.721, 5.74, 25.256], [2.915, 7.316, 20.1], [8.045, 0.944, 15.457], [7.614, 9.172, 19.86], [9.968, 5.742, 25.272], [5.97, 5.741, 23.672], [6.012, 0.49, 25.638], [0.578, 2.346, 21.564], [9.83, 4.115, 21.769], [8.821, 7.493, 25.699], [4.696, 0.408, 21.842], [8.824, 0.499, 25.698], [1.945, 0.576, 22.03], [8.822, 3.991, 25.694], [4.719, 9.238, 25.262], [0.65, 9.387, 21.534], [0.72, 9.236, 23.687], [7.242, 0.323, 21.981], [5.65, 5.025, 18.301], [9.874, 7.741, 21.058], [0.763, 3.994, 25.637], [7.005, 7.386, 22.014], [10.477, 0.781, 17.062], [0.353, 5.994, 13.838], [3.248, 9.239, 23.875], [7.178, 3.962, 22.097], [2.283, 9.302, 20.276], [5.966, 9.247, 21.488], [8.499, 2.244, 23.875], [0.764, 0.492, 25.637], [7.385, 7.492, 24.165], [9.543, 8.288, 14.314], [3.572, 7.49, 25.689], [9.971, 9.242, 25.274], [8.326, 3.921, 20.395], [8.498, 9.244, 23.888], [3.244, 5.741, 23.873], [8.678, 0.608, 20.356], [0.727, 2.241, 23.681], [5.068, 9.731, 19.608], [9.335, 5.712, 19.764], [0.718, 5.745, 23.685], [3.251, 2.239, 23.88], [6.013, 3.997, 25.637], [5.755, 2.25, 21.618], [3.573, 0.488, 25.693], [3.278, 0.63, 20.344], [9.672, 2.366, 20.008], [7.216, 2.148, 20.306], [4.583, 7.558, 21.481], [7.386, 0.494, 24.17], [1.77, 7.47, 21.984], [8.497, 5.744, 23.884], [6.012, 7.487, 25.633], [6.411, 10.129, 18.168], [7.383, 3.994, 24.165], [1.35, 9.523, 18.118], [4.719, 2.241, 25.269], [9.778, 8.188, 17.935], [5.973, 2.247, 23.686], [6.71, 5.332, 20.123], [0.762, 7.493, 25.646], [5.973, 9.237, 23.68], [2.134, 3.99, 24.164], [2.136, 0.49, 24.166], [8.619, 4.322, 14.679], [6.964, 3.251, 15.542], [4.183, 9.883, 14.469], [10.418, 10.027, 19.666], [2.85, 0.435, 18.196], [5.387, 6.066, 16.624], [7.802, 2.284, 16.945], [6.045, 7.91, 14.612], [8.79, 7.519, 19.299], [4.376, 5.859, 19.713], [2.196, 1.68, 15.563], [2.044, 10.009, 14.385], [6.811, 7.165, 16.188], [6.545, 1.695, 13.979], [1.697, 5.706, 20.054], [5.654, 5.887, 21.583], [2.439, 8.668, 11.183], [7.301, 6.863, 18.199], [4.743, 2.83, 14.208], [0.341, 1.863, 15.621], [4.689, 4.211, 21.764], [8.136, 6.154, 15.51], [2.545, 4.397, 14.081], [3.121, 3.972, 20.209], [0.091, 3.48, 14.212], [1.28, 8.422, 12.899], [1.184, 9.25, 16.112], [9.914, 0.542, 21.933], [0.049, 0.559, 14.382], [9.43, 3.181, 16.433], [9.391, 9.623, 15.895], [5.752, 1.184, 17.1], [2.369, 7.846, 18.292], [7.216, 9.014, 16.724], [8.04, 0.772, 18.262], [3.805, 1.973, 17.043]]}, "structure_after_r2SCAN": {"cell_angstrom": [10.5, 10.5, 31.0], "elements": "Si O O O O O O Si O Si O O Si O Si Si O O O O O O O Si O Si Si Si O Si O O Si O Si O O O Si Si O O O O O O Si Si O O O O O O Si Si O O O O O Si Si O O O O Si O Si O Si Hf O O Hf O O Hf Hf Hf O O Hf O O Hf O O O O O O Hf Hf O O Hf O O O O O O O O Hf O O Hf O O Hf Hf O O Hf O O O O O O Hf O Hf O O O Hf O O O Hf Hf Hf Hf O O O O O Hf Hf Tm O O O O O Nb O Nb O O Tm Nb Tm O Nb Nb O O Nb O O O Tm O O O O O O Tm O O O O Tm", "tags": "111010101010111010011001010101100011111010010110000111001101001101000001211112221112221121212212111211121112221221221211222121111212212121212222111111111111111111111111111111111111", "positions_angstrom": [[8.077, 2.758, 11.402], [2.766, 6.802, 11.25], [4.607, 2.361, 19.715], [4.388, 4.452, 6.186], [9.653, 7.108, 11.858], [7.135, 4.186, 6.119], [2.624, 0.126, 11.824], [8.097, 5.47, 6.495], [7.691, 1.179, 11.755], [2.338, 1.19, 5.931], [6.307, 1.204, 9.873], [5.652, 2.505, 7.564], [5.383, 8.172, 9.714], [7.743, 6.113, 10.294], [10.47, 7.57, 13.185], [0.326, 8.301, 8.556], [6.444, 9.871, 12.758], [5.387, 7.601, 8.164], [7.51, 8.94, 7.097], [4.25, 8.08, 12.636], [5.312, 6.818, 10.64], [2.685, 3.723, 7.899], [7.8, 0.941, 7.688], [0.3, 3.879, 10.611], [9.202, 10.196, 5.542], [6.407, 0.185, 11.205], [0.176, 9.542, 5.873], [3.862, 3.798, 13.29], [9.549, 5.746, 5.794], [3.551, 1.424, 11.328], [7.531, 3.403, 12.789], [5.148, 8.707, 5.902], [6.307, 1.23, 8.335], [0.181, 9.492, 7.488], [1.145, 4.684, 13.39], [1.25, 4.417, 11.802], [9.501, 7.891, 9.407], [10.192, 5.271, 10.028], [7.385, 4.92, 9.239], [5.132, 10.328, 6.158], [7.412, 3.878, 17.909], [1.743, 5.409, 5.958], [5.978, 4.854, 8.4], [4.555, 5.154, 12.576], [0.517, 6.892, 7.765], [3.304, 1.703, 9.736], [4.276, 6.568, 11.849], [0.481, 6.482, 6.191], [0.49, 7.967, 5.406], [2.345, 2.781, 5.473], [3.814, 0.568, 5.613], [3.953, 8.93, 9.988], [1.346, 8.786, 9.698], [9.673, 2.932, 11.295], [2.765, 4.144, 6.328], [6.256, 7.944, 6.833], [7.52, 3.521, 10.058], [3.284, 2.802, 12.12], [8.501, 5.274, 8.07], [5.028, 0.986, 11.802], [6.557, 0.323, 5.496], [7.849, 10.387, 6.426], [5.314, 9.009, 13.57], [6.451, 9.25, 10.301], [1.267, 0.123, 5.301], [1.006, 2.891, 9.536], [5.297, 0.058, 7.784], [2.272, 2.344, 8.644], [1.971, 1.234, 7.514], [5.749, 4.013, 7.01], [7.004, 6.656, 6.215], [9.298, 6.602, 10.38], [10.072, 2.36, 24.89], [1.947, 4.131, 21.657], [4.255, 3.929, 17.653], [0.504, 5.939, 21.151], [2.021, 2.314, 19.697], [3.674, 4.108, 25.316], [2.231, 7.607, 23.794], [4.822, 5.857, 24.882], [3.036, 7.444, 19.73], [8.25, 1.101, 15.173], [7.675, 9.274, 19.53], [10.07, 5.859, 24.898], [6.072, 5.858, 23.297], [6.114, 0.607, 25.264], [0.683, 2.453, 21.19], [9.943, 4.222, 21.391], [8.922, 7.61, 25.325], [4.796, 0.509, 21.476], [8.925, 0.616, 25.324], [2.049, 0.696, 21.653], [8.923, 4.108, 25.32], [4.82, 9.354, 24.888], [0.767, 9.501, 21.171], [0.821, 9.352, 23.313], [7.335, 0.457, 21.611], [5.773, 5.171, 17.984], [9.979, 7.831, 20.706], [0.865, 4.11, 25.262], [7.121, 7.506, 21.643], [10.649, 0.845, 16.825], [0.531, 6.135, 13.76], [3.349, 9.356, 23.5], [7.288, 4.025, 21.72], [2.389, 9.431, 19.908], [6.063, 9.352, 21.137], [8.601, 2.36, 23.5], [0.865, 0.609, 25.263], [7.487, 7.609, 23.791], [9.536, 8.361, 14.167], [3.673, 7.607, 25.315], [10.072, 9.358, 24.9], [8.432, 4.025, 20.038], [8.6, 9.361, 23.513], [3.346, 5.858, 23.499], [8.779, 0.701, 20.007], [0.828, 2.358, 23.307], [5.14, 9.803, 19.252], [9.435, 5.797, 19.371], [0.82, 5.862, 23.311], [3.352, 2.356, 23.506], [6.114, 4.114, 25.263], [5.885, 2.337, 21.252], [3.674, 0.605, 25.319], [3.401, 0.754, 19.975], [9.763, 2.456, 19.64], [7.309, 2.232, 19.883], [4.684, 7.684, 21.139], [7.488, 0.61, 23.796], [1.878, 7.588, 21.606], [8.599, 5.86, 23.51], [6.113, 7.604, 25.259], [6.498, 10.131, 17.821], [7.485, 4.11, 23.791], [1.524, 9.682, 17.803], [4.82, 2.357, 24.895], [9.78, 8.257, 17.618], [6.074, 2.364, 23.312], [6.848, 5.483, 19.802], [0.864, 7.61, 25.272], [6.074, 9.353, 23.306], [2.236, 4.107, 23.79], [2.237, 0.606, 23.792], [8.62, 4.298, 14.467], [6.981, 3.284, 15.366], [4.394, 10.021, 14.411], [10.517, 10.098, 19.316], [3.013, 0.577, 17.808], [5.53, 6.068, 16.239], [7.846, 2.371, 16.783], [6.116, 7.828, 14.294], [8.868, 7.596, 19.018], [4.498, 5.997, 19.363], [2.236, 1.757, 15.247], [2.178, 10.149, 14.224], [6.963, 7.185, 15.88], [6.542, 1.644, 13.902], [1.814, 5.84, 19.662], [5.745, 6.011, 21.237], [2.484, 8.711, 11.144], [7.284, 7.021, 17.885], [4.705, 2.876, 14.295], [0.367, 1.924, 15.356], [4.799, 4.34, 21.404], [8.314, 6.158, 15.273], [2.598, 4.486, 14.05], [3.238, 4.092, 19.83], [0.136, 3.589, 14.025], [1.286, 8.525, 12.769], [1.274, 9.292, 15.846], [10.017, 0.648, 21.57], [0.158, 0.591, 14.13], [9.485, 3.217, 16.237], [9.454, 9.726, 15.72], [5.913, 1.248, 16.77], [2.567, 7.992, 17.92], [7.27, 9.093, 16.311], [8.169, 0.742, 17.884], [3.975, 2.153, 16.57]]}, "notes_on_the_results": {"known_limit": "Where our DFT code holds a lanthanide's 4f shell in the core, it uses pslibrary's PAW files with an added f projector. That projector was set by agreement with VASP, so a repeat in VASP isn't wholly independent. "}, "run_times": ["melt and quench of 2 cells with the learned potential PET-MAD, 64 runs (180 atoms): 2,581 to 5,042 s each on 4 vCPUs (AMD EPYC, Intel Xeon).", "r²SCAN relaxation in our DFT code, 128 runs (180 atoms): 157 to 736 s each on 16 vCPUs (AMD EPYC, Intel Xeon).", "HSE06 single point in our DFT code, 4 runs (180 atoms): 952 to 1,019 s each on 16 vCPUs (AMD EPYC)."]}